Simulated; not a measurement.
{"formula": "Y5Sn3", "space_group": "P6_3/mcm", "property": "relaxed structure and ground state", "method": {"name": "r²SCAN+D4", "program": "dft", "in_general": "The crystal is relaxed with density functional theory in a plane-wave PAW code, using r²SCAN+D4, with spin. That is r²SCAN, a meta-GGA functional, with the D4 correction for dispersion forces. DFT starts from a learned potential's guess (PET-MAD or PET-OMat) where that lies near the starting structure, and from the starting structure too where the guess goes far. A few collinear magnetic orders are tried wherever a moment survives, and the relaxation keeps the starting symmetry unless such an order lowers it. All this is at 0 K, for perfectly ordered crystals, without zero-point energy, spin–orbit coupling or a Hubbard U. D4 adds an attraction between pairs of atoms, whose strength goes by their elements, their numbers of neighbours and their estimated charges, and a term for triples. For many elements the pairs' strength can change abruptly with the number of neighbours, which put steps of up to 40 meV per atom in the energies of their measured crystals as we scaled the cells. Such steps turned up with Be, Na, Mg, K, Ca, Cr, Mn, Fe, Co, Ni, Rb, Sr, Tc, Ru, Pd, In, Sn, Cs, Ba, Eu, Re, Os, Tl and Pb, though seldom with some of them. Smaller ones, of up to about 7 meV per atom, also turned up with some of the other elements, most often Mo and W.", "caveats": ["Grey tin, the reference for Sn, really lies about 0.02 eV per atom below white tin, the metal (Mehl et al., arXiv:2010.07168), and r²SCAN makes that 0.13. So a metal's formation energy can be about 0.1 eV too high for each Sn atom, as our fit to measured intermetallics also finds, with a wide scatter. That changes its energy above competing phases only as far as elemental Sn is one of those competing phases."]}, "notes": ["Grey tin, the reference for Sn, really lies about 0.02 eV per atom below white tin, the metal (Mehl et al., arXiv:2010.07168), and r²SCAN makes that 0.13. So a metal's formation energy can be about 0.1 eV too high for each Sn atom, as our fit to measured intermetallics also finds, with a wide scatter. That changes its energy above competing phases only as far as elemental Sn is one of those competing phases.", "The dispersion term of r²SCAN+D4 can change abruptly with an atom's number of neighbours. As we scaled measured crystals' cells, this put steps of up to 7 meV per atom in the energies of some with Sn. We didn't check this crystal or its elements' references for such a step. One could make its cell and energy wrong."], "values": {"volume_Å3_per_atom": 28.4, "density_g_per_cm3": 5.85, "formation_energy_eV_per_atom": -0.882, "band_gap_eV": 0.0, "magnetic_order": "ferromagnetic", "net_spin_moment_μB_per_formula_unit": 0.27, "largest_atomic_spin_moment_μB": 0.04}, "structure": {"cell": {"a": 8.936, "c": 6.569}, "sites": [["Y", "4d", "1/3", "2/3", 0], ["Y", "6g", 0.2398, 0, 0.25], ["Sn", "6g", 0.6058, 0, 0.25]], "relaxed_in": "r²SCAN+D4", "starting_structure": "a measured one from the Crystallography Open Database", "before_relaxation": {"space_group": "P6_3/mcm", "cell": {"a": 8.902, "c": 6.536}, "sites": [["Y", "4d", "1/3", "2/3", 0], ["Y", "6g", 0.25, 0, 0.25], ["Sn", "6g", 0.61, 0, 0.25]]}}, "measured": ["Measured at an unlisted temperature: a = 8.902 Å and c = 6.536 Å (Acta Chemica Scandinavica 18, 2394, 1964; COD 1527516). The relaxed volume is 1.3% larger. In the measured cell, the relaxed fractional coordinates put every atom within 0.10 Å of its measured place."], "notes_on_the_results": {"notes": ["Relaxed Y₅Sn₃: space group P6_3/mcm, 16 atoms in the primitive cell, 28.40 Å³ per atom, 5.85 g/cm³", "Neighbours: Y1 has 6 Sn at 3.20 Å and 8 Y (2 at 3.28 and 6 at 3.84 Å). Y2 has 5 Sn (2 at 3.07, 1 at 3.27 and 2 at 3.56 Å) and 10 Y (2 at 3.71, 4 at 3.84 and 4 at 3.92 Å). Sn has 9 Y at 3.07 to 3.56 Å. The shortest Sn–Sn distance is 3.79 Å.", "Formation energy: −0.882 eV per atom, from hcp Y (space group P6_3/mmc, ferromagnetic in r²SCAN+D4, unlike the real metal; the moments lower it by about 40 meV per atom) and grey Sn (space group Fd-3m).", "Magnetism: undecided, since the lowest states are too close to rank with confidence. The results here are for one of them, which is ferromagnetic, with a net moment of 0.27 μB per formula unit (μ₀M = 0.014 T). The moments within atomic spheres, whose radii are about 0.4 of each atom's shortest bond and so grow with it, are Y1 0.04 μB. DFT often gives a metal weak moments that the real one lacks, so these may not be real.", "No state is clearly lower than this one, of those found from eight collinear starts. On the structure relaxed from parallel spins, rougher runs with fewer k-points give the states these energies in meV per Y: parallel, −1.0; no moments, 0. With the full k-points, and relaxed only where that promised a gain, the best other state lies 0.1 meV per Y higher. One rougher run, whose opposed spins are slight within the atomic spheres, ended 0.5 meV per Y above parallel spins, and isn't counted among the other states.", "Band gap (r²SCAN+D4): none, so it is a metal. The density of states at the Fermi level, averaged over about 0.1 eV, is 0.51 per eV per atom. Its spin polarisation is 0%."]}, "run_times": {"this_calculation": ["r²SCAN+D4 single point, 7 runs (16 atoms): from 10 s (96 k-points, light settings) to 92 s (96 k-points, spin-polarised, light settings) on 4 vCPUs (AMD EPYC), summing to 3.9 min.", "r²SCAN+D4 single point, 5 runs: from 7 s (16 atoms, 288 k-points) to 5.3 min (32 atoms, 48 k-points, spin-polarised, light settings) on 16 vCPUs, summing to 6.9 min.", "r²SCAN+D4 relaxation (16 atoms, 150 k-points, 5 steps): 11 s on 16 vCPUs (AMD EPYC).", "r²SCAN+D4 single point with band energies (16 atoms, 288 k-points, bands at 68 k-points, spin-polarised): 70 s on 16 vCPUs (Intel Xeon).", "Together these used 2.5 vCPU-hours."]}}